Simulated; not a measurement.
{"formula": "WO3", "space_group": "Pbcm", "property": "band gap", "method": {"name": "HSE06, without phonons or spin–orbit coupling, but for the values that name the coupling", "program": "dft", "known_error": "In our tests on 25 oxides of early transition metals to which it gave 2 to 4 eV, HSE06 missed the measured gap, mostly an edge of absorption, by 0.4 eV on average, and was usually too wide."}, "notes": ["The change that spin–orbit coupling makes to the gap is from HSE06 made self-consistent with it.", "Coordinates of k are in the reciprocal axes of the conventional cell."], "values": {"band_gap_eV": 2.58, "gap_type": "direct", "valence_top_at": "Γ", "conduction_bottom_at": "Γ", "least_direct_gap_eV": 2.58, "band_gap_with_spin_orbit_eV": 2.48, "least_direct_gap_with_spin_orbit_eV": 2.48}, "measured": ["Measured on WO3 (P21/c): band gap 2.76 eV.", "Measured on WO3 (phase not stated): band gap 2.8 eV (orthorhombic).", "Measured on WO3 (P21/c): band gap 2.7 eV.", "Measured on WO3 (P21/c): smallest direct gap 3.5 eV (direct optical gap, photoelectrochemical)."], "structure": {"cell": {"a": 3.907, "b": 7.673, "c": 7.45}, "sites": [["W", "4d", 0.0608, 0.0298, 0.25], ["O", "4a", 0, 0, 0], ["O", "4d", 0.0076, 0.2598, 0.25], ["O", "4d", 0.4906, 0.5132, 0.25]], "relaxed_in": "r²SCAN", "starting_structure": "a calculated one from the Materials Project"}, "ground_state": {"method": "r²SCAN", "program": "dft", "energy_above_hull_meV_per_atom": 0, "band_gap_eV": 1.7, "band_gap_with_spin_orbit_eV": 1.61, "magnetic_order": "none"}, "notes_on_the_results": {"notes": ["The valence bands are as high at the zone-boundary point k = (0.5, 0, 0), to within 0.01 eV."]}, "run_times": {"this_property": ["HSE06 single point with band energies, 2 runs (16 atoms): 18 s (54 k-points, bands at 4 k-points) and 19 s (45 k-points, bands at 1 k-point) on 16 vCPUs (AMD EPYC).", "HSE06+SOC single point with band energies (16 atoms, 45 k-points, bands at 1 k-point): 79 s on 32 vCPUs (AMD EPYC).", "Together these used 52 vCPU-minutes."]}}